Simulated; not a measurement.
{"formula": "CeTh3S8", "space_group": "I4/mmm", "property": "band gap", "method": {"name": "HSE06, without phonons or spin–orbit coupling, but for the values that name the coupling", "program": "dft", "known_error": "In our three tests on gaps that end in an empty f level, HSE06 without spin–orbit coupling lay 0 to 1.1 eV above the measured optical gap."}, "notes": ["HSE06's band edges were sought on its k-mesh, at points where the ground state's bands lie at or near their edges, and where its own levels pointed to a narrower gap. So a place that symmetry doesn't fix is usually taken from those bands, and is only rough.", "The change that spin–orbit coupling makes to the gap is from HSE06 made self-consistent with it.", "Coordinates of k are in the reciprocal axes of the conventional cell.", "The remaining notes are on the crystal's structure and ground state.", "r²SCAN leaves the 4f electron of trivalent Ce at the Fermi level, which can make an insulator a metal. A partly filled 4f shell has several states in r²SCAN, and a calculation can end in one that is up to 0.1 eV per atom above the lowest."], "caution": "The crystal's structure or ground state is in some doubt; see the notes after the results.", "structure": {"cell": {"a": 6.653, "c": 13.304}, "sites": [["Ce", "2a", 0, 0, 0], ["Th", "2b", 0, 0, 0.5], ["Th", "4d", 0, 0.5, 0.25], ["S", "16m", 0.2485, 0.2485, 0.1243]], "relaxed_in": "r²SCAN", "starting_structure": "a calculated one from the Alexandria database"}, "values": {"band_gap_eV": 1.77, "gap_type": "indirect, but nearly direct", "valence_top_at": "near k = (0.57, 0, 0)", "conduction_bottom_at": "zone-boundary point k = (0.5, 0.5, 0.5)", "least_direct_gap_eV": 1.78, "least_direct_gap_at": "zone-boundary point k = (0.5, 0.5, 0)", "band_gap_with_spin_orbit_eV": 1.7, "least_direct_gap_with_spin_orbit_eV": 1.72}, "ground_state": {"method": "r²SCAN", "program": "dft", "energy_above_hull_meV_per_atom": 15, "band_gap_eV": 1.04, "band_gap_with_spin_orbit_eV": 0.96, "magnetic_order": "none"}, "notes_on_the_results": {"notes": ["The remaining notes are on the crystal's structure and ground state.", "Its Ce comes out tetravalent, with no moment, which is doubtful in a compound without N, O, F or Cl: in our tests Ce was trivalent in all 30 such compounds that had a gap and a measured structure, though most of their formulas ask for that. So the real crystal, if it exists, may have moments on Ce, and then a narrower gap or none, whatever the method's usual error."]}, "run_times": {"this_property": ["HSE06 single point with band energies, 2 runs (12 atoms): 61 s (16 k-points, bands at 3 k-points) and 3.6 min (75 k-points, bands at 7 k-points) on 16 vCPUs (AMD EPYC).", "HSE06+SOC single point with band energies (12 atoms, 16 k-points, bands at 3 k-points): 4.0 min on 16 vCPUs (AMD EPYC).", "Together these used 2.3 vCPU-hours."]}}